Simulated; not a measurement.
{"formula": "Li3BS3", "space_group": "Pnma", "property": "doping limits", "method": {"name": "r²SCAN supercells of the charged native defects, at one k-point, corrected for their size, and set against HSE06's band edges", "program": "VASP 6.6.1, with our DFT code for the band edges and the permittivity, and pydefect 0.10.1 for the correction", "known_error": "Where two crystals' limits differed by 0.75 eV or more, the one with the lower value had reached the higher measured carrier density in 26 of 26 p-type pairs, mostly against three oxides, and 36 of 47 n-type ones, and in wide gaps the limits can be too hopeful by 0.7 eV or more."}, "notes": ["The limits are from vacancies of Li, B and S; the vacancy of a whole BS₃ ion; interstitial Li, B and S; the antisites S on Li, S on B, Li on S, B on S and B on Li. Net charges are in brackets, with any spin. With its electrons paired, each is taken at its usual charges, or, if it has none, at growing charges of both signs, up to one that is too great for it, and beyond 4 only as far as its ions' full charges lead. Unpaired electrons are tried where one of those states has a level for them. A listed state needn't be the defect's stable one anywhere in the gap, and at a high charge may include carriers that the host traps beside it. No molecular ion was calculated as an interstitial. The supercell has 56 atoms, and its images lie 10.2 Å apart. There, at one mean-value k-point, away from Γ, VASP relaxed 86 defect structures with PBEsol, and then, with r²SCAN, each defect's best at each charge that it held. A relaxation stops, often at its first step in the second functional, once it is predicted to gain under 4 meV more in the first or 8 meV in the second, and that gain is counted. One that runs out of steps may have up to 50 meV left. The size correction (after Kumagai and Oba) uses a static permittivity of 5.4 to 7.3 by axis.", "A limit is the Fermi level at which the first of these native defects costs nothing, and says nothing of whether a dopant dissolves or is shallow.", "The remaining notes are on the crystal's structure and ground state.", "The gap in r²SCAN is typically 20 to 30% too narrow, by our tests."], "caution": "Some of these results are doubtful; see the notes after them.", "values": {"host_band_gap_eV": 4.13, "p_type_limit_above_valence_band_eV": null, "n_type_limit_below_conduction_band_eV": 1.47, "growth_for_these_limits": "the best for each doping"}, "structure": {"cell": {"a": 8.117, "b": 10.099, "c": 6.164}, "sites": [["Li", "4c", 0.0045, 0.25, 0.0479], ["Li", "8d", 0.17, 0.5095, 0.6039], ["B", "4c", 0.3809, 0.25, 0.8824], ["S", "4c", 0.2976, 0.25, 0.1584], ["S", "8d", 0.078, 0.5939, 0.2417]], "relaxed_in": "r²SCAN", "starting_structure": "a measured one from the Crystallography Open Database"}, "ground_state": {"method": "r²SCAN", "program": "our DFT code", "energy_above_hull_meV_per_atom": 0, "magnetic_order": "none"}, "notes_on_the_results": {"notes": ["Aligned by the mean electrostatic potential, HSE06's valence-band top lies 0.46 eV below r²SCAN's, and its conduction-band bottom 0.18 eV above r²SCAN's, whose gap is 3.49 eV with the supercell's settings. The chemical potentials are bounded by the crystal's competing phases, calculated in our DFT code with r²SCAN at 0 K. Any lower form of its own formula is ignored.", "p-type limit: not settled, since the whole cell rearranged around interstitial B (3+), which might pin first. The structures that did settle put it at 0.68 eV or more, counted from the valence-band top into the gap. With the Fermi level at that value, interstitial Li (+) costs nothing. This is with chemical potentials, counted from the elements at 0 K, of −2.29 eV for Li, −1.40 eV for B and 0.00 eV for S, in equilibrium with elemental S and solid Li₅B₇S₁₃ from the Materials Project.", "In that growth, with the Fermi level at the valence-band top, the formation energies, in the order in which the donors would pin it, are −0.68 eV for interstitial Li (+), −0.27 eV for S on B (+), −0.38 eV for B on Li (2+), 0.32 eV for the S vacancy (2+), 0.72 eV for Li on S (3+), 0.55 eV for S on Li (2+, spin 1/2), 0.30 eV for S on Li (+), 0.94 eV for the BS₃ vacancy (3+), 1.12 eV for S on Li (3+), 1.98 eV for Li on S (2+, spin 1/2), 2.03 eV for the S vacancy (+, spin 1/2), 2.15 eV for B on Li (+, spin 1/2), 3.39 eV for Li on S (+) and 5.16 eV for B on S (+). Where a defect costs more at a greater charge, by these energies it never takes that charge with the Fermi level in the gap. For a lower form of the S vacancy (2+), a lower form of Li on S (3+), B on S (3+) and B on S (2+) there is only a rough estimate from PBEsol, by which each would pin the Fermi level later. Interstitial Li (+) has 4 S at 2.42 to 2.49 Å and 3 Li at 2.83 to 2.89 Å, and one Li atom has moved 1.4 Å away from it.", "n-type limit: 1.47 eV, counted from the conduction-band bottom into the gap. With the Fermi level there, the Li vacancy (−) costs nothing. This is in the growth that favours n-type doping most, with chemical potentials, counted from the elements at 0 K, of −1.87 eV for Li, −0.28 eV for B and −0.79 eV for S, in equilibrium with solid Li₂S from the Materials Project and solid Li₄B₉S₉ (structure by analogy). The limit depends on how stable solid Li₄B₉S₉ really is, for which only a predicted structure was used.", "In that growth, with the Fermi level at the conduction-band bottom, the formation energies, in the order in which the acceptors would pin it, are −1.47 eV for the Li vacancy (−), −2.35 eV for S on Li (3−), −1.26 eV for interstitial S (2−), −0.80 eV for S on Li (4−, spin 1/2), −0.39 eV for S on Li (2−, spin 1/2), −0.06 eV for S on Li (−), 0.71 eV for interstitial S (−, spin 1/2), 4.44 eV for B on S (3−), 3.59 eV for B on S (2−, spin 1/2), 4.11 eV for the S vacancy (2−), 6.93 eV for Li on S (3−), 5.62 eV for Li on S (2−, spin 1/2), 3.13 eV for the S vacancy (−, spin 1/2), 4.07 eV for B on S (−) and 5.53 eV for Li on S (−). Where a defect costs more at a greater charge, by these energies it never takes that charge with the Fermi level in the gap. For the B vacancy (3−) there is only a rough estimate from PBEsol, by which it would pin the Fermi level later. Around the Li vacancy (−), its 4 nearest S (at first 2.45 to 2.50 Å away) move about 0.1 Å outwards, and its nearest B (at first 2.82 Å away) moves about 0.05 Å outwards.", "HSE06 often falls short in a gap this wide. DD-RSH-CAM, a hybrid whose exact exchange follows the crystal's screening in r²SCAN, puts the band edges 5.5 eV apart, by our DFT code and without spin–orbit coupling. With its edges in place of HSE06's, the same defects would give an n-type limit of 2.06 eV. In our tests on four oxides and nitrides, published n-type limits lay within about 0.2 eV of DD-RSH-CAM's, and three p-type ones between the two hybrids'.", "S on B (3+), S on B (2+) and B on S (5+) are left out, since each doesn't hold that charge here, and takes electrons from the valence band or from distant atoms. Whether a defect holds a charge was tested only in PBEsol or r²SCAN, so a state that is left out might be held with the Fermi level between r²SCAN's band edge and HSE06's. A hole or an electron in a wide orbital that is made of a band's own states is taken to move with that band's edge from r²SCAN to HSE06. The formation energies above include that change, which is 0.36 eV for the S vacancy (2−), 0.18 eV for S on Li (4−, spin 1/2) and 0.36 eV for Li on S (3−).", "The remaining notes are on the crystal's structure and ground state.", "Only estimates put some other structures of this formula higher, so one may still be lower. They rest partly on a stored DFT result in ABINIT's r²SCAN, shifted by a fit to the scale of our DFT code's r²SCAN, and partly on a structure that a learned potential relaxed, and DFT didn't."]}, "run_times": {"this_property": ["Our DFT code, r²SCAN single point (28 atoms, 24 k-points): 9 s on 4 vCPUs (AMD EPYC).", "Our DFT code, HSE06 single point with band energies (28 atoms, 12 k-points, bands at 4 k-points): 93 s on 16 vCPUs (AMD EPYC).", "Our DFT code, r²SCAN single point with band energies (28 atoms, 54 k-points, bands at 4 k-points): 5 s on 16 vCPUs (AMD EPYC).", "Our DFT code, r²SCAN DFPT Γ-point phonons, permittivity and Born charges with their ground state (28 atoms, 24 k-points, further k-points of its own for the field's response): 48 s on 16 vCPUs (AMD EPYC).", "pydefect, finite-size charge corrections, 115 runs: 2 to 9 s each on 4 vCPUs, summing to 7.1 min.", "Our DFT code, r²SCAN DFPT permittivity and Born charges with their ground state (28 atoms, 24 k-points, further k-points of its own for the field's response): 14 s on 16 vCPUs (AMD EPYC).", "Our DFT code, RPA@r²SCAN dielectric matrix at one q-point with its ground state (28 atoms, 2 k-points, 2,108 empty bands, 100 eV screening cutoff): 87 s on 16 vCPUs (AMD EPYC).", "Our DFT code, DD-RSH-CAM single point (28 atoms, 12 k-points): 72 s on 16 vCPUs (AMD EPYC).", "Our DFT code, DD-RSH-CAM's screened stand-in single point with band energies (28 atoms, 12 k-points, bands at 4 k-points): 2.2 min on 16 vCPUs (AMD EPYC).", "Its runs, timed or not, include those on the perfect crystal, and any on an element, but not those behind its hull of competing phases."]}}